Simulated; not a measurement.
{"property": "capture of carriers at a defect's level", "host": "wurtzite ZnO", "formula": "ZnO", "space_group": "P6_3mc", "defect": "N on a site of O next to S on a site of O", "symbol": "N_O–S_O", "level": "(0/-1)", "series": ["Capture at the levels of N_O–S_O in wurtzite ZnO", "Capture at the (0/-1) level of N_O in wurtzite ZnO, alone and with a neighbouring defect", "Capture at the (0/-1) level of S_O in wurtzite ZnO, alone and with a neighbouring defect"], "method": "Every value is calculated by DFT, and not measured, in our plane-wave PAW DFT code. Each is under its method's name: the screened hybrid HSE06; DD-r²SCAN, which is r²SCAN with a share of 1/ε∞ = 0.229 of unscreened exact exchange; the middle-range hybrid HISS; or plain r²SCAN, whose gap is too narrow. The cell has 140 sites, on r²SCAN's lattice, with one mean-value k-point and smooth cutoffs centred on 510 eV (HSE06 and HISS) and 540 eV (DD-r²SCAN and r²SCAN). Each charge's start came from a search of many sites, shapes and spins in r²SCAN and HSE06, on an earlier build. HSE06 relaxed those starts. To find two states that a downhill path joins, one charge's structure is then given the other charge and relaxed. Each method relaxed both states at those spins, and followed each along the line through the minima, with closed shells kept unpolarised. Lower electronic states were searched for at both minima's structures, and not at the other points. The points take a looser SCF tolerance than the default, which moved a test's energy by under 0.2 meV. Where the carrier leaves its orbital on the defect, the difference of the two curves is extended as a straight line. Levels have Kumagai and Oba's correction (Phys. Rev. B 89, 195205), and count from that method's own band edges. The ions beyond the cell are added, as a second vibration that a point charge displaces, to the relaxation energies, Huang–Rhys factors, light, barriers and cross-sections. Cross-sections follow Alkauskas, Yan and Van de Walle (Phys. Rev. B 90, 075202), on each method's anharmonic curves. All take HSE06's electron–phonon coupling with the bands within 26 meV of the edge, uncorrected for the cell's charge, and a point charge's Sommerfeld factor at HSE06's harmonic mean mass. That analysis is by our own code. There is no spin–orbit coupling, dispersion term, vibrational entropy or narrowing of the gap by vibrations.", "lab_check": {"result": "This kind missed most of the marks that were set before it was compared with measurements. Only its levels passed. The figures are HSE06's, mostly for Si, Ge and GaN, and no gate oxide or silicon nitride was checked.", "levels": "Passed in HSE06 and DD-r²SCAN, and missed in the other two. 55 of 57 were found, and missed by 0.13 eV on average (10% of the gap), and by up to 0.67. DD-r²SCAN's missed by 0.13, HISS's by 0.18 and r²SCAN's by 0.28. Differences within a host missed by 0.14 eV, which is 90% of their mean size, though those over 0.2 eV had the right sign in 93% of pairs. The only three in oxides (Ga₂O₃ and ZnO) were all about 0.4 eV too shallow (34 to 71% of their depth). HSE06's gaps of GaN and AlN are 8% too narrow, and the other hybrids' 5 to 16% too wide. Oxides' gaps may be further off.", "relaxation_energies": "Missed. 20 were too large by 0.17 eV on average (53% of the measured mean), as an offset and not a factor, and the other hybrids' were larger still. In GaN about 0.07 eV of that comes from how the measured ones are defined. Changes within a host were good to 28%, and those over 0.1 eV had the right sign in 96% of pairs. Ten phonon energies were 37% too low, largely as they leave out the ions beyond the cell.", "light": "Missed. All 16 energies were too low, by 0.45 eV on average (17%; DD-r²SCAN's missed by 12% and HISS's by 11%) and by up to 1.3 in ZnO, though changes over 0.2 eV within a host all had the right sign. Ten widths in GaN were within 11% on average, but their order was unreliable.", "cross_sections": "Missed badly. 30 of 44 got a value. The 16 that release under three times their relaxation energy were off by a median factor of 10, and by up to 10⁵. The other 14 were off by a median factor of about 6,000, and by up to 10¹⁰ or more, nearly all too low, as were all 7 at attractive centres.", "barriers": "Missed. The cross-sections' own had a value for only 11, which missed by 0.02 eV on average, or as much as their size. Of the 16 classical barriers on the curves, 8 were under 0.1 eV, and the rest were 0.12 to 2.3 eV. So a high barrier or a small cross-section here doesn't show that the real capture is slow."}, "known_error": "A random sample, of 69 levels of 25 defects, was repeated in HSE06 in a cell about twice as large, at one k-point. In gaps over 2 eV the levels moved by 0.3% of the gap on average, the relaxation energies by 1.5% of their mean and the barriers by 5% of theirs. In narrower gaps those were 1.3%, 7% and 27%, the last mostly in a few cases. Cross-sections typically moved under twofold, but at worst by over 10⁵ (in Ge). By the later, fuller set of those repeats, about one in nine distances between the minima, and one in seven Huang–Rhys factors, moved by 10% or more. Searching 26 crossings in all coordinates changed their barriers by about 20% of their mean, and lowered 5 by over 0.1 eV. In a small cell, VASP's HSE06 repeated 172 sums of the two relaxation energies to 0.3% of their mean in the wider gaps, and to 0.5% in the narrower. In one more it ended in another electronic state, and was 55% higher. A barrier that rests on an extended curve is rough. Searching 61 defects again, with three times the random moves, found a lower state at 7 of their 183 stable charges (4%).", "definitions": "Q is the mass-weighted distance along the straight line from the higher charge's minimum (x = 0) to the lower's (x = 1). A charge's relaxation energy is its energy at the other's structure above its own minimum. Its phonon energy is from the cell's curvature along Q about that minimum, and its Huang–Rhys factor counts the phonons in its relaxation. A barrier on the curves is the least classical energy at which the two states meet, with the carrier at its band's edge. Tunnelling or a crossing off the line can make a real activation energy far lower, and a repulsive centre's field adds to it. Marcus's is (released − λ)²/4λ, for the mean relaxation energy λ, where the two are within twofold. A capture is inverted if it releases more than the final charge's relaxation energy. Light's energies are vertical ones, between the level and that band's edge. They're given where they lie in the gap and both charges keep the carrier on the defect, and don't show that it glows. A width is at half height, for a Gaussian. It takes one vibration along the line for all those in the cell, and so is narrower than they would give wherever soft and stiff ones both take part. A cross-section is for direct capture by many phonons alone, into one final structure, and is the coefficient over √(3kT/m), with the density-of-states mass. It leaves out capture through excited or hydrogen-like states, other vibrations, Auger capture and light, so a real one can be far larger. The carrier is taken to be in its band, though many oxides trap holes by themselves. A host's atom between the sites, with an empty site beside it, has sometimes just swung aside by about 1 Å, with its bonds whole. A small v is a vacancy.", "band_gap_eV": {"HSE06": 2.54, "DD-r²SCAN": 3.35, "HISS": 3.46, "r²SCAN": 1.26}, "level_above_valence_band_eV": {"HSE06": 1.64, "DD-r²SCAN": 2.17, "HISS": 2.2, "r²SCAN": 0.87}, "distance_between_the_minima_u½Å": {"HSE06": 3.14, "DD-r²SCAN": 3.12, "HISS": 3.03, "r²SCAN": 2.71}, "longest_move_of_an_atom_Å": {"HSE06": 0.18, "DD-r²SCAN": 0.18, "HISS": 0.18, "r²SCAN": 0.15}, "part_of_each_relaxation_energy_from_ions_beyond_the_cell_eV": 0.21, "states": [{"charge": 0, "net_spin_μB": 1, "structure_in_HSE06": "One N lies on a 4-fold site of O, with 4 Zn at 1.97 to 1.98 Å. One S lies on a 4-fold site of O, with 4 Zn at 2.25 to 2.28 Å. Those two atoms are 3.15 Å apart.", "relaxation_energy_eV": {"HSE06": 0.67, "DD-r²SCAN": 0.73, "HISS": 0.79, "r²SCAN": 0.49}, "phonon_energy_meV": {"HSE06": 20, "DD-r²SCAN": 21, "HISS": 23, "r²SCAN": 18}, "Huang_Rhys_factor": {"HSE06": 26.0, "DD-r²SCAN": 28.0, "HISS": 28.0, "r²SCAN": 18.0}}, {"charge": -1, "net_spin_μB": 0, "structure_in_HSE06": "One N lies on a 4-fold site of O, with 4 Zn at 1.90 to 1.91 Å. One S lies on a 4-fold site of O, with 4 Zn at 2.24 to 2.28 Å. Those two atoms are 3.38 Å apart.", "relaxation_energy_eV": {"HSE06": 0.74, "DD-r²SCAN": 0.79, "HISS": 0.85, "r²SCAN": 0.56}, "phonon_energy_meV": {"HSE06": 21, "DD-r²SCAN": 23, "HISS": 25, "r²SCAN": 20}, "Huang_Rhys_factor": {"HSE06": 28.0, "DD-r²SCAN": 29.0, "HISS": 29.0, "r²SCAN": 20.0}}], "electron_capture": {"reaction": "N_O–S_O(0) + e⁻ → N_O–S_O(-1)", "centre": "neutral", "energy_released_eV": {"HSE06": 0.9, "DD-r²SCAN": 1.18, "HISS": 1.26, "r²SCAN": 0.39}, "barrier_on_the_curves_eV": {"HSE06": 0.01, "DD-r²SCAN": 0.04, "HISS": 0.05, "r²SCAN": 0.01}, "Marcus's_barrier_eV": {"HSE06": 0.01, "DD-r²SCAN": 0.06, "HISS": 0.06, "r²SCAN": 0.01}, "emitted_light_eV": {"HSE06": 0.17, "DD-r²SCAN": 0.39, "HISS": 0.4}, "absorbed_light_that_frees_the_carrier_eV": {"HSE06": 1.57, "DD-r²SCAN": 1.92, "HISS": 2.05, "r²SCAN": 0.88}, "direct_multiphonon_cross_section_at_300_K_cm²": {"HSE06": 4.5e-16, "DD-r²SCAN": 1.6e-16, "HISS": 1.5e-16, "r²SCAN": 2.4e-16}, "its_range_among_the_hybrids_in_decades": 0.5, "in_HSE06": {"coupling_eV_per_u½Å": 0.0065, "coupling_taken_at": "N_O–S_O(-1)", "Sommerfeld_factor_at_300_K": 1.0, "coefficient_at_300_K_cm³_per_s": 1.1e-08, "cross_section_cm²": {"150 K": 6.3e-16, "450 K": 3.5e-16}, "its_activation_energy_near_300_K_eV": -0.01}}, "hole_capture": {"reaction": "N_O–S_O(-1) + h⁺ → N_O–S_O(0)", "centre": "attractive", "energy_released_eV": {"HSE06": 1.64, "DD-r²SCAN": 2.17, "HISS": 2.2, "r²SCAN": 0.87}, "barrier_rests_on_an_extended_curve_in": "HSE06, DD-r²SCAN and r²SCAN", "barrier_on_the_curves_eV": {"r²SCAN": 0.08}, "Marcus's_barrier_eV": {"HSE06": 0.31, "DD-r²SCAN": 0.65, "HISS": 0.58, "r²SCAN": 0.06}, "emitted_light_eV": {"HSE06": 0.97, "DD-r²SCAN": 1.43, "HISS": 1.41, "r²SCAN": 0.38}, "its_width_at_0_K_eV": {"HSE06": 0.36, "DD-r²SCAN": 0.37, "HISS": 0.39}, "absorbed_light_that_frees_the_carrier_eV": {"HSE06": 2.38, "DD-r²SCAN": 2.96, "HISS": 3.06}, "doubts_on_the_cross_section": "An attractive centre often captures much faster through its hydrogen-like states.", "direct_multiphonon_cross_section_at_300_K_cm²": {"HSE06": 9.3e-18, "DD-r²SCAN": 1.6e-21, "HISS": 6.3e-21, "r²SCAN": 2e-14}, "its_range_among_the_hybrids_in_decades": 3.8, "in_HSE06": {"coupling_eV_per_u½Å": 0.017, "coupling_taken_at": "N_O–S_O(0)", "Sommerfeld_factor_at_300_K": 15.0, "coefficient_at_300_K_cm³_per_s": 8.3e-11, "cross_section_cm²": {"150 K": 2.4e-18, "450 K": 3.8e-17}, "its_activation_energy_near_300_K_eV": 0.08}}, "agreement_between_methods": {"the_level_lies": {"in the gap's upper half": "HSE06, DD-r²SCAN, HISS and r²SCAN"}, "the_lower_barrier_on_the_curves_is": {"the electron's": "HSE06, DD-r²SCAN, HISS and r²SCAN"}, "the_electron's_capture_is": {"inverted": "HSE06, DD-r²SCAN and HISS", "not inverted": "r²SCAN"}, "the_hole's_capture_is": {"inverted": "HSE06, DD-r²SCAN, HISS and r²SCAN"}, "range_of_λ_among_the_hybrids_as_percent_of_its_mean": 16}, "atoms_in_HSE06": {"orbital_that_takes_the_carrier": "By Löwdin's projections at x = 0.5 and one k-point, which can make like atoms differ, it has 59% on N1 (mostly p) and 12% on S1 (mostly p), and 2% on the half of the atoms that is furthest from the defect.", "bonds_and_near_distances_that_change_most_Å_from_0_to_-1": ["Zn4–N1 1.982 → 1.909", "Zn3–N1 1.974 → 1.904", "Zn1–N1 1.971 → 1.904", "Zn4–O2 1.950 → 2.009", "Zn4–O1 1.950 → 2.009", "Zn2–N1 1.971 → 1.914"], "columns": "atom | place at x = 0, in Å from the defect's middle | move to x = 1, in Å | moments at x = 0 and 1, in μB | Bader charges likewise", "nearest_atoms": ["N1 | 0.00 0.89 1.30 | 0.00 0.04 0.05 | 0.60 0.00 | -1.24 -1.56", "S1 | 0.00 -0.89 -1.30 | 0.00 -0.08 -0.16 | 0.10 0.00 | -0.96 -1.01", "Zn1 | 1.67 1.79 1.83 | -0.08 0.02 0.06 | 0.05 0.00 | 1.27 1.23", "Zn2 | 0.00 -1.00 1.87 | 0.00 0.07 -0.06 | 0.03 0.00 | 1.27 1.24", "Zn3 | -1.67 1.79 1.83 | 0.08 0.02 0.06 | 0.05 0.00 | 1.27 1.23", "Zn4 | 0.00 1.28 -0.65 | 0.00 -0.15 0.09 | 0.06 0.00 | 1.19 1.14", "Zn5 | 1.82 -2.03 -0.62 | -0.03 0.00 -0.02 | 0.00 0.00 | 1.22 1.21", "Zn6 | -1.82 -2.03 -0.62 | 0.03 0.00 -0.02 | 0.00 0.00 | 1.22 1.21", "Zn7 | 0.00 -0.95 -3.58 | 0.00 -0.03 -0.11 | 0.01 0.00 | 1.23 1.22", "O1 | 1.68 1.93 -1.39 | -0.03 -0.03 0.00 | 0.00 0.00 | -1.30 -1.31", "O2 | -1.68 1.93 -1.39 | 0.03 -0.03 0.00 | 0.00 0.00 | -1.30 -1.31"]}, "curves_in_HSE06": {"columns": "x | Q in u½Å | the cell's energy in eV above its own minimum, of N_O–S_O(0) | of N_O–S_O(-1). Brackets mark a point that the curve leaves out, as one charge's electrons are changing their state there or before it, and a dash one that wasn't obtained.", "points": ["-2.36 | -7.39 | 2.598 | (4.924)", "-1.73 | -5.42 | 1.400 | (3.548)", "-1.13 | -3.55 | 0.600 | 2.283", "-0.55 | -1.72 | 0.141 | 1.238", "0.00 | 0.00 | 0.000 | 0.526", "0.25 | 0.78 | 0.029 | 0.298", "0.50 | 1.57 | 0.116 | 0.133", "0.75 | 2.35 | 0.261 | 0.034", "1.00 | 3.14 | 0.462 | 0.000", "1.51 | 4.75 | 1.043 | 0.143", "2.05 | 6.42 | (1.835) | 0.604", "2.59 | 8.12 | – | 1.404", "3.15 | 9.89 | – | 2.605"]}, "host_crystal": {"primitive_cell_Å": ["3.2354 0.0000 0.0000", "-1.6177 2.8020 0.0000", "0.0000 0.0000 5.2115"], "supercell_matrix": [[2, 4, -1], [1, -3, -1], [-4, -3, -1]], "nearest_image_Å": 12.4, "means_over_directions_in_r²SCAN": {"optical_permittivity": 4.36, "static_permittivity": 9.08, "mean_longitudinal_optical_phonon_meV": 70}, "masses_of_one_band_and_valley_in_HSE06": {"electron": {"density_of_states": 0.25, "harmonic_mean": 0.25}, "hole": {"density_of_states": 1.7, "harmonic_mean": 0.7}}}, "run_times": ["HSE06 relaxation and search for lower electronic states in our DFT code, 3 runs (140 atoms): 19 to 28 s each on one H100.", "HSE06 in our DFT code: both charges' relaxations, the points of both curves, and the searches for lower electronic states (140 atoms): 190 s on one H100.", "HSE06 relaxation of the perfect supercell, and band edges in the primitive cell, in our DFT code (140 atoms): 13 s on one H200.", "HSE06 electron–phonon couplings with the band edges in our DFT code (140 atoms): 101 s on one H100.", "DD-r²SCAN in our DFT code: both charges' relaxations, the points of both curves, and the searches for lower electronic states (140 atoms): 204 s on one H100.", "DD-r²SCAN relaxation of the perfect supercell, and band edges in the primitive cell, in our DFT code (140 atoms): 17 s on one H200.", "HISS in our DFT code: both charges' relaxations, the points of both curves, and the searches for lower electronic states (140 atoms): 230 s on one H100.", "HISS relaxation of the perfect supercell, and band edges in the primitive cell, in our DFT code (140 atoms): 26 s on one H200.", "r²SCAN in our DFT code: both charges' relaxations, the points of both curves, and the searches for lower electronic states (140 atoms): 725 s on 32 vCPUs (AMD EPYC 9755).", "r²SCAN relaxation of the perfect supercell, and band edges in the primitive cell, in our DFT code (140 atoms): 12 s on 32 vCPUs (AMD EPYC)."]}